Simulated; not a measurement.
{"formula": "FrSc(SeO4)2", "space_group": "P-3", "property": "point defect", "of": {"defect": "F on O's site", "site": ["O", "2d", "1/3", "2/3", 0.1271]}, "method": {"name": "r²SCAN supercell at one k-point, searched from several starting structures in PBEsol, corrected for its size, and set against HSE06's band edges", "program": "VASP 6.6.1, with our DFT code for the band edges and the permittivity, and pydefect 0.10.1 for the correction", "known_error": "Twenty donors' levels were 0.15 eV from measured ones on average, but the seven deeper than 0.1 eV were 0.4 off and the worst 1.4, and localised holes were up to 0.8 eV too deep; formation energies were 0.5 eV off for Schottky and Frenkel pairs, nearly all in halides, and a like calculation of neutral oxygen vacancies was 0.8 eV off."}, "notes": ["Charges from +1 to −1 were calculated, in a supercell of 48 atoms whose images lie 10.5 Å apart. There, at one mean-value k-point, away from Γ, VASP relaxed twelve defect structures with PBEsol, and then, with r²SCAN, the best at each charge that the defect held. A relaxation stops, often at its first step in the second functional, once it is predicted to gain under 4 meV more in the first or 8 meV in the second, and that gain is counted. One that runs out of steps may have up to 50 meV left. The size correction (after Kumagai and Oba) uses a static permittivity of 7.2 to 7.3 by axis. Of two sites it is on the one that is lowest at a charge of +1, by 0.20 eV in PBEsol. Its other charges were started only there, and on another site its levels may differ.", "The remaining notes are on the crystal's structure and ground state.", "Nearly all the compounds of Fr from which the hull is built are copies of like elements' compounds, so a missing competing phase is likelier than usual.", "The gap in r²SCAN is typically 20 to 30% too narrow, by our tests."], "caution": "Some of these results are doubtful; see the notes after them.", "structure": {"cell": {"a": 5.263, "c": 9.144}, "sites": [["Fr", "1a", 0, 0, 0], ["Sc", "1b", 0, 0, 0.5], ["Se", "2d", "1/3", "2/3", 0.304], ["O", "2d", "1/3", "2/3", 0.1271], ["O", "6g", 0.0678, 0.3486, 0.3646]], "relaxed_in": "r²SCAN", "starting_structure": "a guess, made by putting other elements into another crystal's structure, with its cell estimated from like compounds, by learned potentials and a fit to DFT's volumes"}, "values": {"host_band_gap_eV": 6.21, "stable_charges": [1, 0, -1], "transition_levels": [{"charges": "+1/0", "above_valence_band_eV": null, "below_conduction_band_eV": null}, {"charges": "0/-1", "above_valence_band_eV": 3.12, "below_conduction_band_eV": 3.09, "kind": "hole localised at the defect"}], "formation_energy_with_fermi_level_at_valence_band_top_eV": {"+1": -1.49, "0": 1.25, "-1": 4.37}, "formation_energy_with_fermi_level_in_mid_gap_eV": 1.25, "growth_for_these_energies": {"chemical_potentials_from_elements_at_0_K_eV": {"F": -2.46, "O": -0.54}, "in_equilibrium_with": ["solid Fr₂SeO₄ (structure by analogy)", "solid SeO₂ from the Materials Project", "solid FrSc₃F₁₀ (structure by analogy)", "solid FrSc(SeO₃)₂ (structure by analogy)"]}, "unpaired_electrons": {"+1": 0, "0": 1, "-1": 0}}, "ground_state": {"method": "r²SCAN", "program": "our DFT code", "energy_above_hull_meV_per_atom": 0, "magnetic_order": "none"}, "notes_on_the_results": {"notes": ["Aligned by the mean electrostatic potential, HSE06's valence-band top lies 0.83 eV below r²SCAN's, and its conduction-band bottom 0.55 eV above r²SCAN's, whose gap is 4.83 eV with the supercell's settings. These values leave out spin–orbit coupling, which narrows the ground state's gap by 0.04 eV. Unless it is said below, a deep level stays put while those edges move, so its depth changes by that edge's shift.", "The level (+1/0) isn't settled, since if the localised hole comes out too deep, it comes out too near the valence band. The crossing (+1/−1) doesn't depend on that, and lies 2.93 eV above the valence-band top. At the level (0/−1) the hole is localised on and around one F (one with 3 Fr neighbours). Its energy is taken from the orbital that it empties, in the distorted cell with that orbital filled, since r²SCAN would spread it out, and moves with the valence-band top from r²SCAN to HSE06. In our tests holes that spread this far over their neighbours came out 0.2 to 0.3 eV too deep in a cell of the usual size.", "At a charge of +1, it has 1 Se at 1.75 Å, where O had 1 Se at 1.62 Å. At a charge of −1, it has 1 Se at 2.81 Å, 3 Fr at 2.87 to 2.91 Å and 2 O at 3.34 to 3.37 Å, where O had 1 Se at 1.62 Å, and lies 1.3 Å off the site. At a charge of 0 the defect has the localised hole. 33% of its orbital is on one F, with 24% on one Se and 32% in all on three O nearby. The F's 3 bonds to Fr, of 2.87 to 2.91 Å, lengthen by 0.21 Å. The F moves 0.60 Å out of the plane of those three. Of the atoms that hold it, one F and one Se close from 2.81 to 2.22 Å.", "By these energies the crystal can't form from O₂ at 1000 K and 1 bar (−1.10 eV for O), so the growth that needs the least of that gas is taken, whether or not it is the best.", "The following capture's numbers are only for information, and aren't settled, since the carrier is loosely trapped, and in GaN such a one's emission came out 0.8 eV too low. At a charge of 0 the defect can capture an electron from the conduction-band bottom, which frees 3.09 eV. The atoms then move, by 5.4 amu^½ Å in mass-weighted distance, and give 1.60 eV to phonons, so the emission peaks at 1.49 eV. Of that relaxation, 0.43 eV is the correction for the cell's size, mostly for the ions' polarisation beyond it. The motion and its forces are only those within the cell. By the forces that set off that motion, the phonons' mean energy is 69 meV, and so the Huang–Rhys factor is 23. That makes the band 0.78 eV wide at half its height in the cold, and 0.84 eV at 300 K. The two states' parabolas cross 0.34 eV up, which is the classical barrier to capture without light. Any error in HSE06's gap passes into these energies.", "By this method a hole also traps itself in the perfect crystal, by 1.12 eV, so no more than the rest of its depth binds it to the defect.", "These numbers aren't settled, and are only for information. Counted from the valence-band top, the runs put the level (+1/0) at 2.73 eV.", "With the Fermi level less than 1.49 eV above the valence-band top, or less than 1.84 eV below the conduction-band bottom, its energy is below zero, so it would form until it had pushed the Fermi level back.", "The charge 0 is stable by only 0.19 eV, which is within this method's error, so it may not be stable at all. Only the nearest neighbours are listed, so longer bonds may be left out. HSE06 often makes so wide a gap too narrow, by a few tenths of an eV or, in the widest, by over 2 eV, so levels may lie further from one edge or both than is given, and one just inside the true gap may be missed. The edges' error also passes into the formation energies of charged states, and of those with a shallow or localised carrier."]}, "run_times": {"this_property": ["Our DFT code, r²SCAN single point (12 atoms, 48 k-points): 10 s on 4 vCPUs (Intel Xeon).", "Our DFT code, HSE06 single point (12 atoms, 32 k-points): 19 s on 16 vCPUs (AMD EPYC).", "Our DFT code, r²SCAN single point with band energies (12 atoms, 144 k-points, bands at 4 k-points): 18 s on 4 vCPUs (Intel Xeon).", "Our DFT code, r²SCAN DFPT Γ-point phonons, permittivity and Born charges with their ground state (12 atoms, 48 k-points, 4×4×4 k-mesh for the field's response in a reduced basis, 128-point k-mesh for the sum of the electric susceptibility): 4.0 min on 16 vCPUs (Intel Xeon).", "pydefect, finite-size charge corrections, 15 runs: 2 to 4 s each on 4 vCPUs (Intel Xeon), summing to 33 s.", "Its runs, timed or not, include those on the perfect crystal, and any on an element, but not those behind its hull of competing phases."]}}